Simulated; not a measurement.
{"material": "amorphous Be₀.₆Zr₀.₄O₁.₄ on 4H-SiC", "family": "amorphous insulators on GaN and silicon carbide", "design": {"channel": "4H-SiC", "host": "Be", "guest": "Zr", "share": 0.4, "nitrogen": 0}, "what": "one periodic stack of amorphous Be₀.₆Zr₀.₄O₁.₄ and 4H-SiC(0001), with two interfaces", "formula": "Be27Zr18C120H24O75Si120", "method": "Quenched from the melt with the learned potential PET-MAD, and partly relaxed in r²SCAN with the channel's inner planes held. The barriers use this stack's line-up, HSE06 edges for the channel, and dielectric-dependent PBE0 edges for the vibrating glass. The channel is two mirrored halves, whose backs are capped with hydrogen and face each other across a gap.", "check_against_measurements": {"summary": "Barriers for holes were compared with 18 photoemission values from three groups, mostly of simple oxides on GaN. A change of insulator within one group's values was 0.63 eV off, against 1.03 eV for predicting no change, but among the metal oxides alone it was hardly better than predicting no change. Barriers for electrons failed the same check (1.6 eV off, no better than no change), and oxynitrides, the interface's own dipole and the other properties are unchecked.", "properties": {"barrier for holes": {"bar": "missed, with an error in a change of 0.63 eV, where 0.5 was allowed and predicting no change gives 1.03", "least_change_taken_as_resolved": "0.65 eV"}}, "failed": {"barrier for electrons": "an error in a change of 1.63 eV, against a bar of 0.50 and 1.60 for predicting no change"}}, "known_limit": "Against 12 measured cases on GaN and SiC, ten of this method's conduction edges were within about 0.8 eV, as often high as low. MgO's was about 3 eV too low, and that of an oxide of Al and Ti 1.5 eV too high. So a change in the barrier for electrons between insulators was no better than predicting none.", "caveats": ["By our own rule, a cell is partly crystallised if its cations' strongest Bragg peak is over half a perfect crystal's. Glassy ones have 0.15 to 0.4 of it, and some lie between.", "The hybrid's gaps of these glasses can miss those of real films by about 2 eV either way. Silica's is 9.9 eV against a measured 8.9 (Afanas'ev and Stesmans, 2000), and MgO's barriers on GaN are 2.3 eV for holes and 0.1 for electrons, against a measured 1.2 and 2.8 (Supardan and colleagues, 2019)."], "quench_ps": 13.8, "partly_crystallised": false, "strongest_bragg_peak_of_the_cations": 0.18, "barriers_ev": {"electrons": 1.118, "holes": 2.193}, "r2scan_gap_at_one_k_point_ev": 2.837, "largest_force_left_ev_angstrom": 0.089, "structure_from_learned_potential": {"lattice_angstrom": [[9.228, 5.328, 0.0], [-9.228, 5.328, 0.0], [0.0, 0.0, 43.023]], "sites_fractional": [["Si", 0.004, 0.4991, 0.6398], ["Si", 0.1637, 0.8355, 0.6364], ["Si", 0.9984, 0.998, 0.6334], ["Si", 0.1664, 0.3283, 0.6359], ["Si", 0.3337, 0.6645, 0.638], ["Si", 0.332, 0.1614, 0.6375], ["Si", 0.4965, 0.4996, 0.6375], ["Si", 0.6628, 0.8308, 0.6363], ["Si", 0.5014, 0.0001, 0.6367], ["Si", 0.6658, 0.3344, 0.6377], ["Si", 0.8365, 0.6706, 0.6391], ["Si", 0.8303, 0.1629, 0.637], ["C", 0.1671, 0.6668, 0.6242], ["C", 0.3341, 0.9982, 0.6225], ["C", 0.168, 0.1637, 0.6211], ["C", 0.3314, 0.4987, 0.6222], ["C", 0.4972, 0.8311, 0.6221], ["C", 0.4974, 0.3324, 0.6232], ["C", 0.6668, 0.6651, 0.6236], ["C", 0.8297, 0.9976, 0.6217], ["C", 0.667, 0.1682, 0.6225], ["C", 0.8365, 0.5019, 0.625], ["C", 0.9969, 0.8307, 0.6209], ["C", 0.9981, 0.331, 0.6234], ["Si", 0.1667, 0.6665, 0.5792], ["Si", 0.3336, 0.9998, 0.5785], ["Si", 0.1676, 0.1664, 0.5778], ["Si", 0.3331, 0.5, 0.5785], ["Si", 0.4989, 0.8326, 0.5784], ["Si", 0.4992, 0.3331, 0.5789], ["Si", 0.667, 0.6663, 0.5789], ["Si", 0.8322, 0.9996, 0.578], ["Si", 0.6669, 0.1672, 0.5786], ["Si", 0.8344, 0.5007, 0.5796], ["Si", 0.999, 0.8322, 0.5778], ["Si", 0.9991, 0.3331, 0.5789], ["C", 0.1667, 0.5, 0.5639], ["C", 0.3333, 0.8333, 0.5639], ["C", 0.1667, 1.0, 0.5639], ["C", 0.3333, 0.3333, 0.5639], ["C", 0.5, 0.6667, 0.5639], ["C", 0.5, 0.1667, 0.5639], ["C", 0.6667, 0.5, 0.5639], ["C", 0.8333, 0.8333, 0.5639], ["C", 0.6667, 1.0, 0.5639], ["C", 0.8333, 0.3333, 0.5639], ["C", 0.0, 0.6667, 0.5639], ["C", 0.0, 0.1667, 0.5639], ["Si", 0.1667, 0.5, 0.5199], ["Si", 0.3333, 0.8333, 0.5199], ["Si", 0.1667, 1.0, 0.5199], ["Si", 0.3333, 0.3333, 0.5199], ["Si", 0.5, 0.6667, 0.5199], ["Si", 0.5, 0.1667, 0.5199], ["Si", 0.6667, 0.5, 0.5199], ["Si", 0.8333, 0.8333, 0.5199], ["Si", 0.6667, 1.0, 0.5199], ["Si", 0.8333, 0.3333, 0.5199], ["Si", 0.0, 0.6667, 0.5199], ["Si", 0.0, 0.1667, 0.5199], ["C", 0.1667, 0.6667, 0.5053], ["C", 0.3333, 0.0, 0.5053], ["C", 0.1667, 0.1667, 0.5053], ["C", 0.3333, 0.5, 0.5053], ["C", 0.5, 0.8333, 0.5053], ["C", 0.5, 0.3333, 0.5053], ["C", 0.6667, 0.6667, 0.5053], ["C", 0.8333, 0.0, 0.5053], ["C", 0.6667, 0.1667, 0.5053], ["C", 0.8333, 0.5, 0.5053], ["C", 0.0, 0.8333, 0.5053], ["C", 0.0, 0.3333, 0.5053], ["Si", 0.1667, 0.6667, 0.4614], ["Si", 0.3333, 0.0, 0.4614], ["Si", 0.1667, 0.1667, 0.4614], ["Si", 0.3333, 0.5, 0.4614], ["Si", 0.5, 0.8333, 0.4614], ["Si", 0.5, 0.3333, 0.4614], ["Si", 0.6667, 0.6667, 0.4614], ["Si", 0.8333, 0.0, 0.4614], ["Si", 0.6667, 0.1667, 0.4614], ["Si", 0.8333, 0.5, 0.4614], ["Si", 0.0, 0.8333, 0.4614], ["Si", 0.0, 0.3333, 0.4614], ["C", 1.0, 0.5, 0.4469], ["C", 0.1667, 0.8333, 0.4469], ["C", 0.0, 0.0, 0.4469], ["C", 0.1667, 0.3333, 0.4469], ["C", 0.3333, 0.6667, 0.4469], ["C", 0.3333, 0.1667, 0.4469], ["C", 0.5, 0.5, 0.4469], ["C", 0.6667, 0.8333, 0.4469], ["C", 0.5, 1.0, 0.4469], ["C", 0.6667, 0.3333, 0.4469], ["C", 0.8333, 0.6667, 0.4469], ["C", 0.8333, 0.1667, 0.4469], ["Si", 1.0, 0.5, 0.4029], ["Si", 0.1667, 0.8333, 0.4029], ["Si", 0.0, 0.0, 0.4029], ["Si", 0.1667, 0.3333, 0.4029], ["Si", 0.3333, 0.6667, 0.4029], ["Si", 0.3333, 0.1667, 0.4029], ["Si", 0.5, 0.5, 0.4029], ["Si", 0.6667, 0.8333, 0.4029], ["Si", 0.5, 1.0, 0.4029], ["Si", 0.6667, 0.3333, 0.4029], ["Si", 0.8333, 0.6667, 0.4029], ["Si", 0.8333, 0.1667, 0.4029], ["C", 0.1667, 0.6667, 0.3882], ["C", 0.3333, 0.0, 0.3882], ["C", 0.1667, 0.1667, 0.3882], ["C", 0.3333, 0.5, 0.3882], ["C", 0.5, 0.8333, 0.3882], ["C", 0.5, 0.3333, 0.3882], ["C", 0.6667, 0.6667, 0.3882], ["C", 0.8333, 0.0, 0.3882], ["C", 0.6667, 0.1667, 0.3882], ["C", 0.8333, 0.5, 0.3882], ["C", 0.0, 0.8333, 0.3882], ["C", 0.0, 0.3333, 0.3882], ["H", 0.1667, 0.6667, 0.3633], ["H", 0.3333, 0.0, 0.3633], ["H", 0.1667, 0.1667, 0.3633], ["H", 0.3333, 0.5, 0.3633], ["H", 0.5, 0.8333, 0.3633], ["H", 0.5, 0.3333, 0.3633], ["H", 0.6667, 0.6667, 0.3633], ["H", 0.8333, 0.0, 0.3633], ["H", 0.6667, 0.1667, 0.3633], ["H", 0.8333, 0.5, 0.3633], ["H", 0.0, 0.8333, 0.3633], ["H", 0.0, 0.3333, 0.3633], ["Si", 0.9961, 0.5059, 0.9997], ["Si", 0.169, 0.8364, 0.0023], ["Si", 0.0058, 0.0068, 0.9978], ["Si", 0.1709, 0.3385, 0.9978], ["Si", 0.3337, 0.6711, 0.9993], ["Si", 0.3392, 0.1765, 0.9983], ["Si", 0.5023, 0.5068, 0.0031], ["Si", 0.6705, 0.8398, 0.9999], ["Si", 0.4982, 0.0044, 0.9997], ["Si", 0.6675, 0.3385, 0.0], ["Si", 0.8289, 0.6681, 0.9986], ["Si", 0.8325, 0.1687, 0.9989], ["C", 0.1668, 0.6677, 0.0153], ["C", 0.3336, 0.007, 0.0145], ["C", 0.1704, 0.1722, 0.0133], ["C", 0.3327, 0.5042, 0.0147], ["C", 0.5012, 0.8376, 0.0139], ["C", 0.5017, 0.3378, 0.0151], ["C", 0.6694, 0.6735, 0.0156], ["C", 0.8379, 0.0049, 0.0139], ["C", 0.6667, 0.1704, 0.014], ["C", 0.8313, 0.5042, 0.0148], ["C", 0.9984, 0.8354, 0.013], ["C", 0.0012, 0.338, 0.0121], ["Si", 0.1668, 0.6662, 0.0587], ["Si", 0.3336, 0.0018, 0.0584], ["Si", 0.1674, 0.1676, 0.0577], ["Si", 0.3325, 0.5006, 0.0585], ["Si", 0.5002, 0.8339, 0.0581], ["Si", 0.5, 0.3334, 0.0587], ["Si", 0.6678, 0.6682, 0.0589], ["Si", 0.8344, 0.0009, 0.058], ["Si", 0.6667, 0.1672, 0.0581], ["Si", 0.8329, 0.5009, 0.0585], ["Si", 0.9989, 0.8336, 0.0579], ["Si", 0.0005, 0.3341, 0.0574], ["C", 0.1667, 0.5, 0.073], ["C", 0.3333, 0.8333, 0.073], ["C", 0.1667, 1.0, 0.073], ["C", 0.3333, 0.3333, 0.073], ["C", 0.5, 0.6667, 0.073], ["C", 0.5, 0.1667, 0.073], ["C", 0.6667, 0.5, 0.073], ["C", 0.8333, 0.8333, 0.073], ["C", 0.6667, 1.0, 0.073], ["C", 0.8333, 0.3333, 0.073], ["C", 0.0, 0.6667, 0.073], ["C", 0.0, 0.1667, 0.073], ["Si", 0.1667, 0.5, 0.117], ["Si", 0.3333, 0.8333, 0.117], ["Si", 0.1667, 1.0, 0.117], ["Si", 0.3333, 0.3333, 0.117], ["Si", 0.5, 0.6667, 0.117], ["Si", 0.5, 0.1667, 0.117], ["Si", 0.6667, 0.5, 0.117], ["Si", 0.8333, 0.8333, 0.117], ["Si", 0.6667, 1.0, 0.117], ["Si", 0.8333, 0.3333, 0.117], ["Si", 0.0, 0.6667, 0.117], ["Si", 0.0, 0.1667, 0.117], ["C", 0.1667, 0.6667, 0.1317], ["C", 0.3333, 0.0, 0.1317], ["C", 0.1667, 0.1667, 0.1317], ["C", 0.3333, 0.5, 0.1317], ["C", 0.5, 0.8333, 0.1317], ["C", 0.5, 0.3333, 0.1317], ["C", 0.6667, 0.6667, 0.1317], ["C", 0.8333, 0.0, 0.1317], ["C", 0.6667, 0.1667, 0.1317], ["C", 0.8333, 0.5, 0.1317], ["C", 0.0, 0.8333, 0.1317], ["C", 0.0, 0.3333, 0.1317], ["Si", 0.1667, 0.6667, 0.1756], ["Si", 0.3333, 0.0, 0.1756], ["Si", 0.1667, 0.1667, 0.1756], ["Si", 0.3333, 0.5, 0.1756], ["Si", 0.5, 0.8333, 0.1756], ["Si", 0.5, 0.3333, 0.1756], ["Si", 0.6667, 0.6667, 0.1756], ["Si", 0.8333, 0.0, 0.1756], ["Si", 0.6667, 0.1667, 0.1756], ["Si", 0.8333, 0.5, 0.1756], ["Si", 0.0, 0.8333, 0.1756], ["Si", 0.0, 0.3333, 0.1756], ["C", 1.0, 0.5, 0.1901], ["C", 0.1667, 0.8333, 0.1901], ["C", 0.0, 0.0, 0.1901], ["C", 0.1667, 0.3333, 0.1901], ["C", 0.3333, 0.6667, 0.1901], ["C", 0.3333, 0.1667, 0.1901], ["C", 0.5, 0.5, 0.1901], ["C", 0.6667, 0.8333, 0.1901], ["C", 0.5, 1.0, 0.1901], ["C", 0.6667, 0.3333, 0.1901], ["C", 0.8333, 0.6667, 0.1901], ["C", 0.8333, 0.1667, 0.1901], ["Si", 1.0, 0.5, 0.2341], ["Si", 0.1667, 0.8333, 0.2341], ["Si", 0.0, 0.0, 0.2341], ["Si", 0.1667, 0.3333, 0.2341], ["Si", 0.3333, 0.6667, 0.2341], ["Si", 0.3333, 0.1667, 0.2341], ["Si", 0.5, 0.5, 0.2341], ["Si", 0.6667, 0.8333, 0.2341], ["Si", 0.5, 1.0, 0.2341], ["Si", 0.6667, 0.3333, 0.2341], ["Si", 0.8333, 0.6667, 0.2341], ["Si", 0.8333, 0.1667, 0.2341], ["C", 0.1667, 0.6667, 0.2488], ["C", 0.3333, 0.0, 0.2488], ["C", 0.1667, 0.1667, 0.2488], ["C", 0.3333, 0.5, 0.2488], ["C", 0.5, 0.8333, 0.2488], ["C", 0.5, 0.3333, 0.2488], ["C", 0.6667, 0.6667, 0.2488], ["C", 0.8333, 0.0, 0.2488], ["C", 0.6667, 0.1667, 0.2488], ["C", 0.8333, 0.5, 0.2488], ["C", 0.0, 0.8333, 0.2488], ["C", 0.0, 0.3333, 0.2488], ["H", 0.1667, 0.6667, 0.2736], ["H", 0.3333, 0.0, 0.2736], ["H", 0.1667, 0.1667, 0.2736], ["H", 0.3333, 0.5, 0.2736], ["H", 0.5, 0.8333, 0.2736], ["H", 0.5, 0.3333, 0.2736], ["H", 0.6667, 0.6667, 0.2736], ["H", 0.8333, 0.0, 0.2736], ["H", 0.6667, 0.1667, 0.2736], ["H", 0.8333, 0.5, 0.2736], ["H", 0.0, 0.8333, 0.2736], ["H", 0.0, 0.3333, 0.2736], ["Zr", 0.7458, 0.0417, 0.8118], ["Be", 0.9717, 0.4763, 0.7206], ["Be", 0.0673, 0.1537, 0.6864], ["O", 0.3621, 0.2015, 0.9595], ["O", 0.0278, 0.0217, 0.9597], ["Be", 0.6856, 0.1732, 0.7408], ["Zr", 0.665, 0.3144, 0.8114], ["O", 0.9083, 0.4331, 0.9024], ["Be", 0.3769, 0.7064, 0.7934], ["O", 0.8574, 0.6666, 0.8865], ["O", 0.8604, 0.699, 0.6778], ["O", 0.6864, 0.8329, 0.8027], ["O", 0.7834, 0.7069, 0.7638], ["O", 0.4396, 0.8192, 0.767], ["Zr", 0.3608, 0.5134, 0.9325], ["O", 0.9802, 0.5283, 0.9621], ["O", 0.3385, 0.2262, 0.7362], ["O", 0.8139, 0.1345, 0.6755], ["O", 0.416, 0.6809, 0.8259], ["O", 0.328, 0.9145, 0.7174], ["O", 0.5813, 0.6393, 0.9164], ["Zr", 0.3362, 0.8653, 0.9292], ["O", 0.0115, 0.3843, 0.7824], ["O", 0.1563, 0.9153, 0.8341], ["O", 0.6791, 0.8336, 0.9615], ["O", 0.6644, 0.459, 0.8438], ["O", 0.3357, 0.1506, 0.676], ["O", 0.544, 0.1791, 0.7299], ["O", 0.582, 0.0944, 0.8237], ["Zr", 0.5016, 0.3333, 0.7041], ["O", 0.3169, 0.3336, 0.9048], ["Be", 0.8791, 0.6267, 0.7631], ["Zr", 0.1277, 0.1315, 0.7497], ["O", 0.8479, 0.3377, 0.8345], ["Zr", 0.2392, 0.8108, 0.7575], ["O", 0.623, 0.6622, 0.8575], ["Be", 0.4238, 0.1612, 0.7577], ["Be", 0.1597, 0.4706, 0.7621], ["O", 0.5251, 0.0058, 0.6743], ["Be", 0.9313, 0.0322, 0.879], ["O", 0.6268, 0.9943, 0.724], ["Be", 0.0819, 0.6734, 0.9482], ["O", 0.7885, 0.902, 0.8952], ["O", 0.9264, 0.1268, 0.7797], ["Be", 0.1857, 0.5573, 0.6946], ["O", 0.9773, 0.169, 0.9045], ["Be", 0.2377, 0.9734, 0.6995], ["O", 0.1205, 0.428, 0.8442], ["O", 0.1015, 0.9547, 0.7209], ["O", 0.3216, 0.8559, 0.8738], ["Be", 0.0104, 0.8679, 0.6894], ["O", 0.5852, 0.37, 0.91], ["O", 0.0405, 0.7332, 0.7835], ["Be", 0.8966, 0.2039, 0.7068], ["Be", 0.7798, 0.7624, 0.7964], ["Be", 0.8881, 0.248, 0.7659], ["O", 0.3304, 0.67, 0.9605], ["Be", 0.5495, 0.8391, 0.7412], ["O", 0.5305, 0.9121, 0.9109], ["Be", 0.0246, 0.8099, 0.8138], ["O", 0.6623, 0.3475, 0.9619], ["O", 0.6548, 0.5216, 0.7218], ["O", 0.0299, 0.5019, 0.678], ["O", 0.1334, 0.097, 0.796], ["O", 0.8196, 0.1539, 0.9615], ["Be", 0.657, 0.6505, 0.7402], ["Be", 0.5101, 0.6699, 0.6917], ["Be", 0.5195, 0.2966, 0.9434], ["O", 0.8603, 0.2935, 0.7288], ["O", 0.9229, 0.5893, 0.7291], ["Be", 0.5871, 0.7616, 0.8351], ["O", 0.6407, 0.829, 0.6745], ["Zr", 0.2634, 0.6448, 0.8584], ["O", 0.3381, 0.6485, 0.677], ["O", 0.802, 0.6585, 0.9597], ["O", 0.4794, 0.2562, 0.7888], ["Zr", 0.4755, 0.3781, 0.869], ["O", 0.0054, 0.1591, 0.718], ["O", 0.0625, 0.0053, 0.8844], ["O", 0.3115, 0.005, 0.7751], ["O", 0.5549, 0.7051, 0.7277], ["O", 0.1737, 0.8198, 0.9648], ["O", 0.3014, 0.2961, 0.8358], ["Zr", 0.1642, 0.1297, 0.924], ["O", 0.2121, 0.6262, 0.7872], ["Zr", 0.3096, 0.1135, 0.8184], ["O", 0.0788, 0.654, 0.8487], ["Zr", 0.0941, 0.8305, 0.8799], ["O", 0.5146, 0.5264, 0.9654], ["Be", 0.762, 0.6379, 0.8515], ["O", 0.1446, 0.5349, 0.7294], ["O", 0.2989, 0.5958, 0.8989], ["Be", 0.8108, 0.59, 0.7069], ["Zr", 0.109, 0.2715, 0.8113], ["O", 0.8148, 0.4844, 0.7864], ["O", 0.4814, 0.998, 0.9622], ["O", 0.1163, 0.7082, 0.9144], ["O", 0.002, 0.9998, 0.6715], ["Be", 0.6713, 0.7407, 0.8896], ["Be", 0.6587, 0.9833, 0.6876], ["O", 0.2105, 0.352, 0.7693], ["Zr", 0.5345, 0.0252, 0.8685], ["O", 0.158, 0.3056, 0.6731], ["Be", 0.4919, 0.0209, 0.7107], ["O", 0.8665, 0.7449, 0.8243], ["O", 0.6586, 0.3428, 0.6754], ["Zr", 0.7408, 0.0162, 0.9257], ["O", 0.7249, 0.1531, 0.8908], ["O", 0.2576, 0.9981, 0.9135], ["O", 0.6184, 0.913, 0.8501], ["O", 0.9229, 0.1206, 0.8437], ["O", 0.7233, 0.1816, 0.7766], ["O", 0.1457, 0.8558, 0.6734], ["Be", 0.6558, 0.6759, 0.9496], ["O", 0.4501, 0.182, 0.8579], ["Zr", 0.9314, 0.2996, 0.8759], ["Zr", 0.9995, 0.5309, 0.8098], ["Zr", 0.8, 0.5122, 0.9216], ["O", 0.4924, 0.51, 0.6759], ["O", 0.1954, 0.3469, 0.9596]]}, "structure_after_r2scan": {"lattice_angstrom": [[9.228, 5.328, 0.0], [-9.228, 5.328, 0.0], [0.0, 0.0, 43.023]], "sites_fractional": [["Si", 0.0033, 0.4971, 0.64], ["Si", 0.1643, 0.8339, 0.6364], ["Si", 0.9997, 0.9974, 0.6334], ["Si", 0.1658, 0.3282, 0.636], ["Si", 0.3326, 0.6625, 0.6384], ["Si", 0.3342, 0.1664, 0.6363], ["Si", 0.4974, 0.499, 0.6374], ["Si", 0.6628, 0.8292, 0.636], ["Si", 0.5008, 0.9987, 0.637], ["Si", 0.6661, 0.3333, 0.6379], ["Si", 0.8358, 0.6686, 0.6387], ["Si", 0.8303, 0.1609, 0.6371], ["C", 0.1666, 0.6656, 0.6242], ["C", 0.334, 0.9986, 0.6229], ["C", 0.1674, 0.1642, 0.6208], ["C", 0.3316, 0.4977, 0.6223], ["C", 0.4969, 0.8302, 0.6223], ["C", 0.5006, 0.3343, 0.6224], ["C", 0.6673, 0.6646, 0.6233], ["C", 0.8305, 0.9963, 0.6218], ["C", 0.6668, 0.1666, 0.6228], ["C", 0.8364, 0.5005, 0.625], ["C", 0.9978, 0.83, 0.6211], ["C", 0.9975, 0.33, 0.6233], ["Si", 0.1667, 0.6662, 0.5793], ["Si", 0.3337, 0.9997, 0.5786], ["Si", 0.1673, 0.1666, 0.5777], ["Si", 0.3331, 0.4996, 0.5786], ["Si", 0.4987, 0.8323, 0.5785], ["Si", 0.5001, 0.3338, 0.5786], ["Si", 0.667, 0.6661, 0.5788], ["Si", 0.8323, 0.9993, 0.578], ["Si", 0.6668, 0.167, 0.5787], ["Si", 0.8344, 0.5003, 0.5796], ["Si", 0.9991, 0.832, 0.5779], ["Si", 0.9989, 0.3328, 0.5789], ["C", 0.1667, 0.5, 0.5639], ["C", 0.3333, 0.8333, 0.5639], ["C", 0.1667, 1.0, 0.5639], ["C", 0.3333, 0.3333, 0.5639], ["C", 0.5, 0.6667, 0.5639], ["C", 0.5, 0.1667, 0.5639], ["C", 0.6667, 0.5, 0.5639], ["C", 0.8333, 0.8333, 0.5639], ["C", 0.6667, 1.0, 0.5639], ["C", 0.8333, 0.3333, 0.5639], ["C", 0.0, 0.6667, 0.5639], ["C", 0.0, 0.1667, 0.5639], ["Si", 0.1667, 0.5, 0.5199], ["Si", 0.3333, 0.8333, 0.5199], ["Si", 0.1667, 1.0, 0.5199], ["Si", 0.3333, 0.3333, 0.5199], ["Si", 0.5, 0.6667, 0.5199], ["Si", 0.5, 0.1667, 0.5199], ["Si", 0.6667, 0.5, 0.5199], ["Si", 0.8333, 0.8333, 0.5199], ["Si", 0.6667, 1.0, 0.5199], ["Si", 0.8333, 0.3333, 0.5199], ["Si", 0.0, 0.6667, 0.5199], ["Si", 0.0, 0.1667, 0.5199], ["C", 0.1667, 0.6667, 0.5053], ["C", 0.3333, 0.0, 0.5053], ["C", 0.1667, 0.1667, 0.5053], ["C", 0.3333, 0.5, 0.5053], ["C", 0.5, 0.8333, 0.5053], ["C", 0.5, 0.3333, 0.5053], ["C", 0.6667, 0.6667, 0.5053], ["C", 0.8333, 0.0, 0.5053], ["C", 0.6667, 0.1667, 0.5053], ["C", 0.8333, 0.5, 0.5053], ["C", 0.0, 0.8333, 0.5053], ["C", 0.0, 0.3333, 0.5053], ["Si", 0.1667, 0.6667, 0.4614], ["Si", 0.3333, 0.0, 0.4614], ["Si", 0.1667, 0.1667, 0.4614], ["Si", 0.3333, 0.5, 0.4614], ["Si", 0.5, 0.8333, 0.4614], ["Si", 0.5, 0.3333, 0.4614], ["Si", 0.6667, 0.6667, 0.4614], ["Si", 0.8333, 0.0, 0.4614], ["Si", 0.6667, 0.1667, 0.4614], ["Si", 0.8333, 0.5, 0.4614], ["Si", 0.0, 0.8333, 0.4614], ["Si", 0.0, 0.3333, 0.4614], ["C", 1.0, 0.5, 0.4469], ["C", 0.1667, 0.8333, 0.4469], ["C", 0.0, 0.0, 0.4469], ["C", 0.1667, 0.3333, 0.4469], ["C", 0.3333, 0.6667, 0.4469], ["C", 0.3333, 0.1667, 0.4469], ["C", 0.5, 0.5, 0.4469], ["C", 0.6667, 0.8333, 0.4469], ["C", 0.5, 1.0, 0.4469], ["C", 0.6667, 0.3333, 0.4469], ["C", 0.8333, 0.6667, 0.4469], ["C", 0.8333, 0.1667, 0.4469], ["Si", 1.0, 0.5, 0.4029], ["Si", 0.1667, 0.8333, 0.4029], ["Si", 0.0, 0.0, 0.4029], ["Si", 0.1667, 0.3333, 0.4029], ["Si", 0.3333, 0.6667, 0.4029], ["Si", 0.3333, 0.1667, 0.4029], ["Si", 0.5, 0.5, 0.4029], ["Si", 0.6667, 0.8333, 0.4029], ["Si", 0.5, 1.0, 0.4029], ["Si", 0.6667, 0.3333, 0.4029], ["Si", 0.8333, 0.6667, 0.4029], ["Si", 0.8333, 0.1667, 0.4029], ["C", 0.1667, 0.6667, 0.3882], ["C", 0.3333, 0.0, 0.3882], ["C", 0.1667, 0.1667, 0.3882], ["C", 0.3333, 0.5, 0.3882], ["C", 0.5, 0.8333, 0.3882], ["C", 0.5, 0.3333, 0.3882], ["C", 0.6667, 0.6667, 0.3882], ["C", 0.8333, 0.0, 0.3882], ["C", 0.6667, 0.1667, 0.3882], ["C", 0.8333, 0.5, 0.3882], ["C", 0.0, 0.8333, 0.3882], ["C", 0.0, 0.3333, 0.3882], ["H", 0.1667, 0.6667, 0.3633], ["H", 0.3333, 0.0, 0.3633], ["H", 0.1667, 0.1667, 0.3633], ["H", 0.3333, 0.5, 0.3633], ["H", 0.5, 0.8333, 0.3633], ["H", 0.5, 0.3333, 0.3633], ["H", 0.6667, 0.6667, 0.3633], ["H", 0.8333, 0.0, 0.3633], ["H", 0.6667, 0.1667, 0.3633], ["H", 0.8333, 0.5, 0.3633], ["H", 0.0, 0.8333, 0.3633], ["H", 0.0, 0.3333, 0.3633], ["Si", 0.9949, 0.5025, 0.0001], ["Si", 0.1681, 0.8334, 0.0023], ["Si", 0.0055, 0.0038, 0.9981], ["Si", 0.1701, 0.3357, 0.9982], ["Si", 0.3333, 0.668, 0.9994], ["Si", 0.3383, 0.1728, 0.9988], ["Si", 0.5015, 0.5034, 0.0033], ["Si", 0.6701, 0.8365, 0.0001], ["Si", 0.4975, 0.0012, 1.0], ["Si", 0.667, 0.335, 0.0008], ["Si", 0.8285, 0.6649, 0.9988], ["Si", 0.8317, 0.1654, 0.9989], ["C", 0.1663, 0.6651, 0.0153], ["C", 0.3328, 0.0038, 0.0147], ["C", 0.1698, 0.1696, 0.0135], ["C", 0.3325, 0.5018, 0.0148], ["C", 0.501, 0.8349, 0.0138], ["C", 0.5012, 0.3352, 0.0153], ["C", 0.6687, 0.6705, 0.0157], ["C", 0.8374, 0.0022, 0.0139], ["C", 0.6663, 0.1674, 0.0142], ["C", 0.8308, 0.5014, 0.0151], ["C", 0.9982, 0.8329, 0.0131], ["C", 0.0003, 0.3352, 0.0122], ["Si", 0.1667, 0.6656, 0.0587], ["Si", 0.3333, 0.0012, 0.0585], ["Si", 0.1673, 0.1671, 0.0578], ["Si", 0.3324, 0.5003, 0.0586], ["Si", 0.5001, 0.8333, 0.0581], ["Si", 0.4998, 0.333, 0.0589], ["Si", 0.6677, 0.6678, 0.059], ["Si", 0.8343, 0.0003, 0.058], ["Si", 0.6665, 0.1666, 0.0582], ["Si", 0.8327, 0.5004, 0.0587], ["Si", 0.9988, 0.833, 0.0579], ["Si", 0.0002, 0.3336, 0.0575], ["C", 0.1667, 0.5, 0.073], ["C", 0.3333, 0.8333, 0.073], ["C", 0.1667, 1.0, 0.073], ["C", 0.3333, 0.3333, 0.073], ["C", 0.5, 0.6667, 0.073], ["C", 0.5, 0.1667, 0.073], ["C", 0.6667, 0.5, 0.073], ["C", 0.8333, 0.8333, 0.073], ["C", 0.6667, 1.0, 0.073], ["C", 0.8333, 0.3333, 0.073], ["C", 0.0, 0.6667, 0.073], ["C", 0.0, 0.1667, 0.073], ["Si", 0.1667, 0.5, 0.117], ["Si", 0.3333, 0.8333, 0.117], ["Si", 0.1667, 1.0, 0.117], ["Si", 0.3333, 0.3333, 0.117], ["Si", 0.5, 0.6667, 0.117], ["Si", 0.5, 0.1667, 0.117], ["Si", 0.6667, 0.5, 0.117], ["Si", 0.8333, 0.8333, 0.117], ["Si", 0.6667, 1.0, 0.117], ["Si", 0.8333, 0.3333, 0.117], ["Si", 0.0, 0.6667, 0.117], ["Si", 0.0, 0.1667, 0.117], ["C", 0.1667, 0.6667, 0.1317], ["C", 0.3333, 0.0, 0.1317], ["C", 0.1667, 0.1667, 0.1317], ["C", 0.3333, 0.5, 0.1317], ["C", 0.5, 0.8333, 0.1317], ["C", 0.5, 0.3333, 0.1317], ["C", 0.6667, 0.6667, 0.1317], ["C", 0.8333, 0.0, 0.1317], ["C", 0.6667, 0.1667, 0.1317], ["C", 0.8333, 0.5, 0.1317], ["C", 0.0, 0.8333, 0.1317], ["C", 0.0, 0.3333, 0.1317], ["Si", 0.1667, 0.6667, 0.1756], ["Si", 0.3333, 0.0, 0.1756], ["Si", 0.1667, 0.1667, 0.1756], ["Si", 0.3333, 0.5, 0.1756], ["Si", 0.5, 0.8333, 0.1756], ["Si", 0.5, 0.3333, 0.1756], ["Si", 0.6667, 0.6667, 0.1756], ["Si", 0.8333, 0.0, 0.1756], ["Si", 0.6667, 0.1667, 0.1756], ["Si", 0.8333, 0.5, 0.1756], ["Si", 0.0, 0.8333, 0.1756], ["Si", 0.0, 0.3333, 0.1756], ["C", 1.0, 0.5, 0.1901], ["C", 0.1667, 0.8333, 0.1901], ["C", 0.0, 0.0, 0.1901], ["C", 0.1667, 0.3333, 0.1901], ["C", 0.3333, 0.6667, 0.1901], ["C", 0.3333, 0.1667, 0.1901], ["C", 0.5, 0.5, 0.1901], ["C", 0.6667, 0.8333, 0.1901], ["C", 0.5, 1.0, 0.1901], ["C", 0.6667, 0.3333, 0.1901], ["C", 0.8333, 0.6667, 0.1901], ["C", 0.8333, 0.1667, 0.1901], ["Si", 1.0, 0.5, 0.2341], ["Si", 0.1667, 0.8333, 0.2341], ["Si", 0.0, 0.0, 0.2341], ["Si", 0.1667, 0.3333, 0.2341], ["Si", 0.3333, 0.6667, 0.2341], ["Si", 0.3333, 0.1667, 0.2341], ["Si", 0.5, 0.5, 0.2341], ["Si", 0.6667, 0.8333, 0.2341], ["Si", 0.5, 1.0, 0.2341], ["Si", 0.6667, 0.3333, 0.2341], ["Si", 0.8333, 0.6667, 0.2341], ["Si", 0.8333, 0.1667, 0.2341], ["C", 0.1667, 0.6667, 0.2488], ["C", 0.3333, 0.0, 0.2488], ["C", 0.1667, 0.1667, 0.2488], ["C", 0.3333, 0.5, 0.2488], ["C", 0.5, 0.8333, 0.2488], ["C", 0.5, 0.3333, 0.2488], ["C", 0.6667, 0.6667, 0.2488], ["C", 0.8333, 0.0, 0.2488], ["C", 0.6667, 0.1667, 0.2488], ["C", 0.8333, 0.5, 0.2488], ["C", 0.0, 0.8333, 0.2488], ["C", 0.0, 0.3333, 0.2488], ["H", 0.1667, 0.6667, 0.2736], ["H", 0.3333, 0.0, 0.2736], ["H", 0.1667, 0.1667, 0.2736], ["H", 0.3333, 0.5, 0.2736], ["H", 0.5, 0.8333, 0.2736], ["H", 0.5, 0.3333, 0.2736], ["H", 0.6667, 0.6667, 0.2736], ["H", 0.8333, 0.0, 0.2736], ["H", 0.6667, 0.1667, 0.2736], ["H", 0.8333, 0.5, 0.2736], ["H", 0.0, 0.8333, 0.2736], ["H", 0.0, 0.3333, 0.2736], ["Zr", 0.7455, 0.0235, 0.812], ["Be", 0.9704, 0.4636, 0.7197], ["Be", 0.0773, 0.1535, 0.6862], ["O", 0.3611, 0.1954, 0.9599], ["O", 0.0276, 0.0155, 0.9599], ["Be", 0.6843, 0.1571, 0.7408], ["Zr", 0.6667, 0.3012, 0.8112], ["O", 0.9083, 0.4174, 0.9041], ["Be", 0.3826, 0.6811, 0.7935], ["O", 0.8586, 0.6502, 0.8871], ["O", 0.8577, 0.6932, 0.6779], ["O", 0.6928, 0.8163, 0.8038], ["O", 0.7848, 0.689, 0.7646], ["O", 0.4467, 0.7999, 0.7682], ["Zr", 0.3586, 0.5031, 0.9328], ["O", 0.9781, 0.524, 0.9624], ["O", 0.3331, 0.2024, 0.7371], ["O", 0.8128, 0.1278, 0.6756], ["O", 0.4207, 0.655, 0.8257], ["O", 0.325, 0.8885, 0.7191], ["O", 0.5798, 0.6326, 0.9168], ["Zr", 0.339, 0.8586, 0.93], ["O", 0.0099, 0.3661, 0.7827], ["O", 0.1576, 0.8983, 0.8343], ["O", 0.6802, 0.8279, 0.9616], ["O", 0.6601, 0.4412, 0.844], ["O", 0.342, 0.1741, 0.6743], ["O", 0.5409, 0.1618, 0.7303], ["O", 0.5906, 0.0852, 0.8246], ["Zr", 0.4975, 0.3181, 0.7044], ["O", 0.3171, 0.3208, 0.9054], ["Be", 0.8784, 0.6075, 0.7627], ["Zr", 0.1221, 0.1127, 0.7502], ["O", 0.8489, 0.3308, 0.8358], ["Zr", 0.2447, 0.7889, 0.7603], ["O", 0.6288, 0.6496, 0.8583], ["Be", 0.422, 0.1432, 0.7582], ["Be", 0.1558, 0.4504, 0.7619], ["O", 0.5225, 0.0003, 0.6749], ["Be", 0.9322, 0.0187, 0.8794], ["O", 0.6254, 0.9818, 0.7241], ["Be", 0.0853, 0.6677, 0.9488], ["O", 0.7888, 0.8909, 0.8953], ["O", 0.9272, 0.109, 0.779], ["Be", 0.1846, 0.5473, 0.6944], ["O", 0.9792, 0.1557, 0.9045], ["Be", 0.2104, 0.916, 0.7048], ["O", 0.1209, 0.4141, 0.8439], ["O", 0.0877, 0.9267, 0.7223], ["O", 0.3234, 0.8406, 0.8741], ["Be", 0.003, 0.8595, 0.6887], ["O", 0.585, 0.3575, 0.9107], ["O", 0.0447, 0.7152, 0.7837], ["Be", 0.8998, 0.1944, 0.7063], ["Be", 0.7828, 0.7429, 0.7973], ["Be", 0.8876, 0.2303, 0.7658], ["O", 0.3292, 0.6653, 0.9604], ["Be", 0.5552, 0.8282, 0.7414], ["O", 0.534, 0.9076, 0.9118], ["Be", 0.0277, 0.791, 0.814], ["O", 0.6617, 0.3405, 0.9625], ["O", 0.6521, 0.5091, 0.7219], ["O", 0.0275, 0.4946, 0.6783], ["O", 0.1337, 0.0802, 0.7963], ["O", 0.8184, 0.1483, 0.9615], ["Be", 0.6608, 0.638, 0.7406], ["Be", 0.5254, 0.6651, 0.6917], ["Be", 0.5186, 0.2865, 0.9439], ["O", 0.8598, 0.2785, 0.7291], ["O", 0.9166, 0.5715, 0.7284], ["Be", 0.5898, 0.7439, 0.8354], ["O", 0.6423, 0.825, 0.6744], ["Zr", 0.2694, 0.6336, 0.8575], ["O", 0.3332, 0.6442, 0.677], ["O", 0.8, 0.6513, 0.9599], ["O", 0.4786, 0.2388, 0.7893], ["Zr", 0.4734, 0.359, 0.8696], ["O", 0.0099, 0.1504, 0.7178], ["O", 0.0608, 0.9885, 0.8848], ["O", 0.3153, 0.9853, 0.7764], ["O", 0.5644, 0.6982, 0.7278], ["O", 0.173, 0.8157, 0.9648], ["O", 0.2989, 0.2779, 0.8365], ["Zr", 0.1644, 0.117, 0.9241], ["O", 0.2166, 0.6073, 0.7886], ["Zr", 0.3093, 0.096, 0.8189], ["O", 0.081, 0.6387, 0.849], ["Zr", 0.0931, 0.814, 0.8801], ["O", 0.5133, 0.5206, 0.9655], ["Be", 0.7632, 0.6204, 0.8526], ["O", 0.1431, 0.5221, 0.7298], ["O", 0.2953, 0.5764, 0.8978], ["Be", 0.8057, 0.5738, 0.7058], ["Zr", 0.1119, 0.2561, 0.8117], ["O", 0.8172, 0.4681, 0.7863], ["O", 0.4803, 0.9945, 0.9625], ["O", 0.1192, 0.6976, 0.9149], ["O", 0.0072, 0.9982, 0.6717], ["Be", 0.6729, 0.7296, 0.89], ["Be", 0.6578, 0.9768, 0.6874], ["O", 0.21, 0.3357, 0.7693], ["Zr", 0.5361, 0.0121, 0.8689], ["O", 0.1546, 0.3066, 0.6734], ["Be", 0.4872, 0.0059, 0.7111], ["O", 0.8699, 0.7241, 0.8249], ["O", 0.6609, 0.341, 0.6758], ["Zr", 0.7462, 0.0086, 0.9261], ["O", 0.7291, 0.1408, 0.8901], ["O", 0.2597, 0.9882, 0.9136], ["O", 0.6111, 0.8926, 0.8498], ["O", 0.9226, 0.1084, 0.8436], ["O", 0.7234, 0.1631, 0.7766], ["O", 0.1428, 0.8457, 0.6738], ["Be", 0.6541, 0.6685, 0.9498], ["O", 0.446, 0.1622, 0.8587], ["Zr", 0.9357, 0.2906, 0.8763], ["Zr", 0.0001, 0.5127, 0.8106], ["Zr", 0.8014, 0.4986, 0.9234], ["O", 0.4976, 0.5106, 0.6758], ["O", 0.1943, 0.3435, 0.9602]]}, "definitions": "The barrier for holes is the channel's valence edge less the insulator's, and that for electrons is the insulator's conduction edge less the channel's. By our own rule, the glass's valence edge passes over one filled level for every 20 anions, which in oxides usually puts it 0.2 to 0.7 eV under the highest, and with nitrogen can put it further. Its conduction edge passes over up to as many empty levels that are spread over fewer than ten atoms.", "run_times": ["r²SCAN and HSE06 on the channel's crystal (8 atoms): 8 s on 16 vCPUs (Intel Xeon).", "melt, quench and vibrations of the glass with PET-MAD, 6 runs (120 atoms): 2,564 to 3,360 s each on 4 vCPUs (AMD EPYC).", "r²SCAN relaxation of the glass in the DFT code, 6 runs (120 atoms): 174 to 343 s each on 16 vCPUs (AMD EPYC, Intel Xeon).", "levels of the glass in the DFT code, once with HSE06 and twice with dielectric-dependent PBE0, 6 runs (120 atoms): 174 to 747 s each on 16 vCPUs (AMD EPYC, Intel Xeon).", "melt and quench of the insulator on the channel with PET-MAD, 10 runs (288 atoms): 1,456 to 3,113 s each on 16 vCPUs (AMD EPYC).", "r²SCAN relaxation of the stack in the DFT code, 10 runs (384 atoms): 166 to 256 s each on 16 vCPUs (AMD EPYC, Intel Xeon)."]}